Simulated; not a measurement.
{"formula": "TiCuGeAs", "space_group": "P4/nmm", "property": "relaxed structure and formation energy", "method": {"name": "r²SCAN", "program": "dft", "known_error": "On compounds other than oxides and halides in our tests, it missed measured formation enthalpies by 0.06 eV per atom and volumes by 1.6% on average. Its competing phases and elements may have used any of our builds. Put on one zero, their energies agreed within 0.13 meV per atom in nine of ten, but about one magnetic run in fifty ended in another state."}, "notes": ["A learned potential took the relaxation's first steps, and DFT finished it. No distortion of lower symmetry was looked for, except any that an order of spins or orbitals brings, so the crystal may be unstable against one.", "The hull is built from a list of measured and predicted phases of these elements, in the same method. Most of those were relaxed by a learned potential and then loosely by DFT, which in a few left the potential's cell as it was.", "In our tests the cohesive energies of 22 transition metals missed by 0.4 eV per atom on average, and a compound carries its elements' errors in proportion.", "The states at the Fermi level are averaged over about 0.1 eV.", "Our list of phases has no other structure of this formula, so none was compared.", "The relaxed crystal is itself among the listed phases, one from the Materials Project."], "values": {"formation_energy_eV_per_atom": -0.458, "energy_above_hull_meV_per_atom": 72, "cohesive_energy_eV_per_atom": 4.29, "band_gap_eV": 0.0, "states_at_fermi_level_per_eV_per_atom": 0.21, "unenhanced_sommerfeld_coefficient_mJ_per_K2_per_mol_of_atoms": 0.5, "density_g_per_cm3": 7.09, "volume_Å3_per_atom": 15.16, "magnetic_order": "none", "dimensions_of_bonding": 3, "is_polar": false, "nearest_neighbours_Å": {"Cu–As": 2.5, "Ge–Ge": 2.55, "Ti–As": 2.69}, "neighbours": {"Ti": "4 As at 2.69 Å, 4 Ge at 2.74 Å and 4 Cu at 3.16 Å", "Cu": "4 As at 2.50 Å, 4 Cu at 2.55 Å and 4 Ti at 3.16 Å [CuAs₄ tetrahedron, angles 92 to 119°]", "Ge": "4 Ge at 2.55 Å and 4 Ti at 2.74 Å", "As": "4 Cu at 2.50 Å and 4 Ti at 2.69 Å"}, "shortest_distances_of_other_pairs_Å": {"Ti–Ti": 3.61}, "lowest_mixture_of_other_formulas": [{"formula": "TiAs", "space_group": "P6_3/mmc", "share_of_atoms": 0.5, "formation_energy_eV_per_atom": -1.06, "structure_is_from": "the Materials Project"}, {"formula": "Cu", "share_of_atoms": 0.25}, {"formula": "Ge", "share_of_atoms": 0.25}], "energy_above_that_mixture_meV_per_atom": 72}, "structure": {"origin_choice": 2, "cell": {"a": 3.605, "c": 9.329}, "sites": [["Ti", "2c", 0.25, 0.25, 0.2786], ["Cu", "2a", 0.75, 0.25, 0], ["Ge", "2b", 0.75, 0.25, 0.5], ["As", "2c", 0.25, 0.25, 0.815]], "relaxed_in": "r²SCAN", "before_relaxation": {"source": "a calculated one from the Materials Project", "space_group": "P4/nmm", "origin_choice": 2, "cell": {"a": 3.646, "c": 9.261}, "sites": [["Ti", "2c", 0.25, 0.25, 0.2765], ["Cu", "2a", 0.75, 0.25, 0], ["Ge", "2b", 0.75, 0.25, 0.5], ["As", "2c", 0.25, 0.25, 0.8122]]}}, "notes_on_the_results": {"notes": ["Through its 4 As, Ti shares edges with 4 Ti and 4 Cu, and corners with 4 Ti (Ti–As–Ti 142°) and 8 Cu. Through its 4 As, Cu shares edges with 4 Ti and 4 Cu, and corners with 8 Ti and 4 Cu (Cu–As–Cu 92°). That count leaves out Ge.", "The formation energy is relative to ω-Ti (lower in r²SCAN than its usual form), fcc Cu, diamond Ge and black As (not its usual form).", "No lower state came from starting with parallel spins.", "It has no gap, as the valence and conduction bands overlap, by at least 0.43 eV."]}, "run_times": {"relaxation_and_ground_state": ["The learned potential PET-MAD, first guess at the structure, which DFT may not use (8 atoms): 13 s on 4 vCPUs (AMD EPYC).", "r²SCAN single point, 5 runs (8 atoms): from 6 s (256 k-points, light settings) to 13 s (726 k-points) on 4 vCPUs, summing to 50 s.", "r²SCAN relaxation (8 atoms, 300 k-points, 6 steps): 12 s on 4 vCPUs (Intel Xeon 6975P-C).", "r²SCAN single point with band energies, 4 runs (8 atoms, 384 k-points): from 9 s (bands at 178 k-points) to 39 s (bands at 546 k-points) on 4 vCPUs, summing to 87 s.", "Together these used 11 vCPU-minutes."]}}